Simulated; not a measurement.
{"formula": "WCrRhIr", "space_group": "Pmmm", "property": "orbital make-up of the electronic states", "method": {"name": "r²SCAN, with Löwdin's projections of the states", "program": "our DFT code", "known_error": "In our tests on 61 crystals, our DFT code and VASP agreed within 0.05 eV on a centre and 1 point on a share nine times in ten, but another choice of orbitals often changes a share by 10 to 60% of itself, and typically moves a centre by 0.1 eV, or by 0.3 for an early metal's d and 0.7 for a metal's p."}, "notes": ["Our DFT code projects the states on free atoms' orbitals, made orthogonal by Löwdin's method, and our own script averages over energy, so counts and shares are approximate.", "A shell's centre is the mean energy of the middle 80% of its filled states, over all its element's atoms, and its marks are the means around their 10% and 90% points. Its count includes its share of the bonds, so a formally empty shell has one too.", "Energies are from the Fermi level, and states are counted down to −12 eV, or −17 for W 5d and Cr 3d. A shell may have gaps between its marks, so its centre is a mean and needn't be a level. Weight in a distant band can pull a mark far out, and the centre too.", "Densities of states are of both spins, and are converged to about 5%, except beside narrow peaks and in dips. Those at the Fermi level are averaged over about 0.1 eV, so beside a steep edge they take in its tail.", "The rest of the states lies in shells that aren't named, such as most elements' outer s, or in no orbital, as between the atoms. Most metals' empty p shells aren't projected on, so their neighbours' counts and shares take in part of that weight.", "These states are calculated without spin–orbit coupling, which would split Ir 5d and W 5d.", "The remaining notes are on the crystal's structure and ground state.", "r²SCAN puts the magnetic metals Cr, Fe and Co too low in energy beside many of their compounds, so one that has been made can seem unstable, most of all where that element is among its competing phases.", "r²SCAN can give a metal moments that are too large, or that the real one lacks, and can choose the wrong order."], "values": {"filled_shells": {"W 5d": {"electrons_per_atom": 4.8, "centre_eV": -3.36, "lower_mark_eV": -5.9, "upper_mark_eV": -0.8}, "Cr 3d": {"electrons_per_atom": 5.0, "centre_eV": -2.17, "lower_mark_eV": -5.2, "upper_mark_eV": -0.6}, "Rh 4d": {"electrons_per_atom": 8.2, "centre_eV": -3.43, "lower_mark_eV": -5.7, "upper_mark_eV": -1.2}, "Ir 5d": {"electrons_per_atom": 7.9, "centre_eV": -3.71, "lower_mark_eV": -5.8, "upper_mark_eV": -1.2}}, "states_at_the_fermi_level_per_eV_per_atom": 0.46, "mean_states_per_eV_per_atom_in_ranges_from_the_fermi_level": {"−1.5 to 0 eV": 0.95, "−0.3 to 0 eV": 0.56, "0 to 0.3 eV": 0.47, "0 to 1.5 eV": 0.87}, "shares_at_the_fermi_level_percent": {"Cr 3d": 32, "W 5d": 26, "Rh 4d": 17, "Ir 5d": 15, "the rest": 10}, "states_at_the_fermi_level_per_eV_per_atom_of_its_element": {"W 5d": 0.48, "Cr 3d": 0.6, "Rh 4d": 0.31, "Ir 5d": 0.28}}, "structure": {"cell": {"a": 3.781, "b": 3.83, "c": 3.863}, "sites": [["W", "1a", 0, 0, 0], ["Cr", "1g", 0, 0.5, 0.5], ["Rh", "1d", 0.5, 0, 0.5], ["Ir", "1f", 0.5, 0.5, 0]], "relaxed_in": "r²SCAN", "starting_structure": "a calculated one from the Alexandria database"}, "ground_state": {"method": "r²SCAN", "program": "our DFT code", "energy_above_hull_meV_per_atom": 65, "magnetic_order": "antiferromagnetic"}, "notes_on_the_results": {"notes": ["Within 1.5 eV of the Fermi level the density of states, per eV and atom and averaged over about 0.1 eV, is highest (1.29) at the lower end of that range. Within 1.5 eV of the Fermi level it is lowest (0.46) at +0.05 eV."]}, "run_times": {"this_property": ["Our DFT code, r²SCAN single point with density of states (8 atoms, 9×9×9 k-mesh, 17×17×17 k-mesh for the density of states, spin-polarised): 84 s on 16 vCPUs (Intel Xeon)."]}}